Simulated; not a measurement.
{"formula": "Mg2Pd4Ag3", "space_group": "C2/m", "property": "Bader charges", "method": {"name": "r²SCAN, with Bader's analysis of the density", "program": "our DFT code", "known_error": "In our tests on over 100 crystals, our DFT code's and VASP's mean charges of an element differed by 0.01 e in the median, and by about 0.3 e at most, in perchlorates, where our DFT code's match a calculation with all the electrons."}, "notes": ["Sites are numbered by element in the order of the structure's list, and are given only where an element's atoms differ by 0.05 e or more.", "A Bader charge is not an oxidation state: in a salt it's usually smaller, and in an alloy it also counts how the atoms share the space.", "Our own script averages the atoms' charges, and gives any maximum of the density on a bond between two like atoms of a non-metal or metalloid to those atoms.", "Electrons between the atoms, as in an electride, count as an atom's unless the density has a maximum there."], "structure": {"cell": {"a": 8.716, "b": 4.056, "c": 8.461, "beta": 105.46}, "sites": [["Mg", "4i", 0.3314, 0, 0.7862], ["Pd", "4i", 0.003, 0, 0.332], ["Pd", "4i", 0.3346, 0, 0.113], ["Ag", "2a", 0, 0, 0], ["Ag", "4i", 0.336, 0, 0.4456]], "relaxed_in": "r²SCAN", "starting_structure": "a calculated one from the Alexandria database"}, "values": {"mean_charges_e": {"Mg": 1.6, "Pd": -0.64, "Ag": -0.22}, "charges_of_unlike_sites_e": {"Pd1": -0.57, "Pd2": -0.7, "Ag1": -0.27, "Ag2": -0.19}, "mean_basin_volumes_Å3": {"Mg": 5.7, "Pd": 19.7, "Ag": 18.0}}, "ground_state": {"method": "r²SCAN", "program": "our DFT code", "energy_above_hull_meV_per_atom": 34, "magnetic_order": "none"}, "run_times": {"this_property": ["Our DFT code, r²SCAN single point with Bader charges (9 atoms, 576 k-points): 25 s on 16 vCPUs (Intel Xeon)."]}}